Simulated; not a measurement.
{"formula": "SrScPt2Cu", "space_group": "I-4m2", "property": "plasma frequency and Fermi velocity", "method": {"name": "r²SCAN", "program": "The DFT code and BoltzTraP2 26.3.1", "known_error": "In our tests on 28 metals, its plasma frequencies missed the measured ones by 13% in the median and were mostly too high, most of all in the magnets Fe and FeSn, at 1.7 and 2.6 times the measured."}, "notes": ["BoltzTraP2 interpolated the bands from 187 irreducible k-points. The sums over the Fermi surface are at 300 K, without spin–orbit coupling. The plasma frequency is Drude's, unscreened. All electrons are taken to have one mean free path λ, which isn't calculated. Correlations that make electrons heavier are left out."], "values": {"plasma_frequency_eV": 3.27, "rms_fermi_velocity_1e5_m_per_s": 3.91, "resistivity_times_mean_free_path_1e-16_ohm_m2": 20.5, "lowest_plasma_frequency_eV": 3.18, "highest_plasma_frequency_eV": 3.44, "resistivity_times_mean_free_path_along_best_axis_1e-16_ohm_m2": 16.6, "resistivity_times_mean_free_path_along_worst_axis_1e-16_ohm_m2": 23.2}, "structure": {"cell": {"a": 4.139, "c": 12.016}, "sites": [["Sr", "2a", 0, 0, 0], ["Sc", "2c", 0, 0.5, 0.25], ["Pt", "4e", 0, 0, 0.3881], ["Cu", "2d", 0, 0.5, 0.75]], "relaxed_in": "r²SCAN", "starting_structure": "a calculated one from the Alexandria database"}, "ground_state": {"method": "r²SCAN", "program": "dft", "energy_above_hull_meV_per_atom": 63, "magnetic_order": "none"}, "notes_on_the_results": {"notes": ["The plasma frequency is 3.18 eV in the ab plane and 3.44 along c, with a root mean square of 3.27. On their own k-mesh, these sums have 0.55 states per eV and atom at the Fermi level.", "The resistivity times λ is 23.2 × 10⁻¹⁶ Ω m² in the ab plane and 16.6 along c, with a harmonic mean of 20.5."]}, "run_times": {"this_property": ["r²SCAN single point with band energies, 3 runs (5 atoms, 512 k-points): from 15 s (bands at 87 k-points) to 28 s (bands at 320 k-points) on 4 vCPUs (AMD EPYC), summing to 64 s.", "BoltzTraP2, band interpolation and Boltzmann transport, 2 runs (5 atoms, 3 bands): 7 s (87 irreducible k-points) and 8 s (187 irreducible k-points) on 4 vCPUs (Intel Xeon).", "Together these used 5.3 vCPU-minutes."]}}